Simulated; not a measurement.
{"formula": "C7H5BrN2", "space_group": "P2_1/c", "property": "band gap", "method": {"name": "HSE06, without phonons or spin–orbit coupling, but for the values that name the coupling", "program": "dft", "known_error": ""}, "notes": ["HSE06's band edges were sought on its k-mesh, at points where the ground state's bands lie at or near their edges, and where its own levels pointed to a narrower gap. So a place that symmetry doesn't fix is usually taken from those bands, and is only rough.", "Coordinates of k are in the reciprocal axes of the conventional cell."], "values": {"band_gap_eV": 3.98, "gap_type": "indirect, but nearly direct", "valence_top_at": "near k = (0.18, 0, 0.46)", "conduction_bottom_at": "near k = (0.36, 0, 0.38)", "least_direct_gap_eV": 4.0, "least_direct_gap_at": "near k = (0.28, 0.08, 0.41)", "band_gap_with_spin_orbit_eV": 3.99}, "structure": {"cell": {"a": 8.861, "b": 13.166, "c": 5.741, "beta": 103.55}, "sites": [["C", "4e", 0.0492, 0.0943, 0.296], ["C", "4e", 0.0538, 0.1435, 0.5188], ["C", "4e", 0.1028, 0.6558, 0.9645], ["C", "4e", 0.1931, 0.6136, 0.1686], ["C", "4e", 0.1996, 0.1627, 0.6669], ["C", "4e", 0.3101, 0.0888, 0.3553], ["C", "4e", 0.3264, 0.1341, 0.5802], ["H", "4e", 0.1389, 0.5314, 0.4622], ["H", "4e", 0.1434, 0.6902, 0.8197], ["H", "4e", 0.2135, 0.1965, 0.8425], ["H", "4e", 0.3177, 0.6063, 0.2219], ["H", "4e", 0.4114, 0.0677, 0.2908], ["N", "4e", 0.1025, 0.5778, 0.315], ["N", "4e", 0.1717, 0.0677, 0.213], ["Br", "4e", 0.4704, 0.655, 0.7261]], "relaxed_in": "r²SCAN+rVV10", "starting_structure": "a measured one from the Crystallography Open Database"}, "ground_state": {"method": "r²SCAN+rVV10", "program": "dft", "energy_above_hull_meV_per_atom": 296, "band_gap_eV": 3.22, "magnetic_order": "none"}, "notes_on_the_results": {"notes": ["At their nearest, the two edges' k-points lie 0.13 Å⁻¹ apart.", "The gap with spin–orbit coupling is HSE06's, plus the 0.01 eV that the coupling adds to the gap in r²SCAN on this structure."]}, "run_times": {"this_property": ["HSE06 single point with band energies (60 atoms, 12 k-points, bands at 9 k-points): 40 s on 32 vCPUs (Intel Xeon).", "r²SCAN single point, 2 runs (60 atoms): 9 s (20 k-points) and 24 s (72 k-points) on 16 vCPUs (Intel Xeon).", "r²SCAN single point with band energies, 3 runs (60 atoms, 20 k-points): from 17 s (bands at 35 k-points) to 48 s (bands at 59 k-points) on 16 vCPUs (Intel Xeon), summing to 90 s.", "r²SCAN+SOC single point with band energies (60 atoms, 20 k-points, with a search for the band edges over many further k-points): 29 s on 16 vCPUs (Intel Xeon).", "Together these used 62 vCPU-minutes.", "Of these, the runs added for a study of the band edges with spin–orbit coupling (methods run: r²SCAN, r²SCAN+SOC) used 41 vCPU-minutes.", "A calculation may also rest on runs that weren't added for it."]}}